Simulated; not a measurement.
{"formula": "ZrSn2", "space_group": "Fddd", "property": "surface energy and work function", "of": {"face": "(0 0 1)", "termination": "ZrSn2, with ZrSn2 at 2.49 Å beneath it as cut"}, "method": {"name": "r²SCAN on a slab", "program": "dft", "known_error": "In our r²SCAN tests, work functions were 0.2 eV too low on average and up to 0.7 (37 faces of 16 crystals), and five elements' mean surface energies within 21% of measurement; compounds' are untested."}, "notes": ["The surface stress is rough: in our test on one face of a metal, it went from 0.8 to 1.9 N/m with the mesh and the thickness.", "The cut breaks 14.6 Zr–Sn (2.97 Å), 7.3 Sn–Sn (2.99 Å) and 7.3 Zr–Zr (3.75 Å) bonds per nm², for the two new faces together.", "The slab is bare and stoichiometric. A learned potential (PET-OMat) chose its cut and starting positions, from which r²SCAN relaxed it. A reconstruction may have been missed, and no other thickness was tried.", "The values leave out spin–orbit coupling."], "caution": "The crystal's structure or ground state is in some doubt; see the notes after the results.", "structure": {"origin_choice": 2, "cell": {"a": 5.692, "b": 9.658, "c": 9.952}, "sites": [["Zr", "8a", 0.125, 0.125, 0.125], ["Sn", "16f", 0.125, 0.456, 0.125]], "relaxed_in": "r²SCAN", "starting_structure": "a calculated one from the Materials Project", "slab": {"atoms": 18, "thickness_A": 14.9, "surface_cell": {"a": 5.61, "b": 5.61, "gamma": 119.0}}}, "values": {"surface_energy_J_per_m2": 1.31, "work_function_eV": 3.98, "tensile_surface_stress_averaged_over_directions_N_per_m": 2.5, "outer_atoms_move_out_from_slab_middle_A": {"Zr": -0.09, "Sn": 0.16}}, "ground_state": {"method": "r²SCAN", "program": "dft", "energy_above_hull_meV_per_atom": 0, "magnetic_order": "none"}, "notes_on_the_results": {"notes": ["The remaining notes are on the crystal's structure and ground state.", "Learned potentials relaxed some other structures of this formula and put them higher, and DFT didn't calculate them, so one may still be lower."]}, "run_times": {"this_property": ["The learned potential PET-OMat, first guess at the structure, which DFT may not use (6 atoms): 14 s on 4 vCPUs (AMD EPYC).", "The learned potential PET-OMat, screening and relaxations of candidate slabs, 4 runs (at most 112 atoms): from 21 s (1 face) to 1.8 min (14 faces) on 16 vCPUs, summing to 3.3 min.", "r²SCAN relaxation in a fixed cell, 3 runs (49 k-points, cell with vacuum): from 45 s (18 atoms, 5 steps) to 58 s (24 atoms, 5 steps) on 16 vCPUs (AMD EPYC), summing to 2.6 min.", "r²SCAN single point, 3 runs (100 k-points, cell with vacuum): from 36 s (18 atoms) to 65 s (24 atoms) on 16 vCPUs (AMD EPYC), summing to 2.3 min.", "r²SCAN single point, 3 runs (6 atoms): from 48 s (1,400 k-points) to 77 s (1,500 k-points) on 4 vCPUs (Intel Xeon), summing to 3.1 min.", "Together these used 2.4 vCPU-hours.", "These runs were for 3 cuts of its faces together."]}}